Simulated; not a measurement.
{"formula": "KGa3", "space_group": "I-4m2", "property": "shifts of the vibrations at Γ with pressure", "method": {"name": "harmonic modes at Γ, from force constants by perturbation theory in r²SCAN, in cells with 2% less and more volume, with the shape and atoms relaxed", "program": "The DFT code, with our own scripts for the modes and their slopes", "known_error": "In our tests on 14 insulators without moments, half of 62 measured slopes, all under 10 cm⁻¹ per GPa, were met within 0.4, and nine in ten within 1.1."}, "notes": ["A Grüneisen parameter is −d ln ν/d ln V, and a slope is that times the frequency over the bulk modulus, both at zero pressure and 0 K.", "In our tests, two codes' Grüneisen parameters differed by up to 0.15 for lines above 170 cm⁻¹, and mostly by up to 0.4 for those from 90 to 150, and none under 90 was compared. For a line near 90 cm⁻¹ that pressure softens fast, they were −5.9 and −4.4.", "Polar modes are taken at their transverse frequencies."], "caution": "The crystal's structure or ground state is in some doubt; see the notes after the results.", "structure": {"cell": {"a": 6.232, "c": 14.716}, "sites": [["K", "2a", 0, 0, 0], ["K", "4f", 0, 0.5, 0.1264], ["Ga", "2b", 0, 0, 0.5], ["Ga", "8i", 0.2058, 0, 0.2219], ["Ga", "8i", 0.3061, 0, 0.3923]], "relaxed_in": "r²SCAN", "starting_structure": "a measured one from the Crystallography Open Database"}, "values": {"highest_mode_slope_cm-1_per_GPa": 11.2, "highest_mode_gruneisen_parameter": 1.56, "least_gruneisen_parameter_of_modes_from_50_cm-1": 0.1, "modes": [{"frequency_cm-1": 64, "symmetry": "E", "allowed_in": "Raman and infrared", "gruneisen_parameter": 1.9, "slope_cm-1_per_GPa": 3.2, "kinetic_energy_and_motion": "K 56%, Ga 44%"}, {"frequency_cm-1": 71, "symmetry": "E", "allowed_in": "Raman and infrared", "gruneisen_parameter": 0.8, "slope_cm-1_per_GPa": 1.4, "kinetic_energy_and_motion": "Ga 93%"}, {"frequency_cm-1": 82, "symmetry": "E", "allowed_in": "Raman and infrared", "gruneisen_parameter": 1.5, "slope_cm-1_per_GPa": 3.1, "kinetic_energy_and_motion": "Ga 61%, K 39%"}, {"frequency_cm-1": 84, "symmetry": "B2", "allowed_in": "Raman and infrared", "gruneisen_parameter": 1.7, "slope_cm-1_per_GPa": 3.6, "kinetic_energy_and_motion": "K 89%"}, {"frequency_cm-1": 85, "symmetry": "A2", "allowed_in": "neither Raman nor infrared", "gruneisen_parameter": 0.1, "slope_cm-1_per_GPa": 0.3, "kinetic_energy_and_motion": "Ga 100%"}, {"frequency_cm-1": 88, "symmetry": "E", "allowed_in": "Raman and infrared", "gruneisen_parameter": 1.9, "slope_cm-1_per_GPa": 4.3, "kinetic_energy_and_motion": "K 55%, Ga 45%"}, {"frequency_cm-1": 88, "symmetry": "B1", "allowed_in": "Raman", "gruneisen_parameter": 1.0, "slope_cm-1_per_GPa": 2.2, "kinetic_energy_and_motion": "Ga 100%"}, {"frequency_cm-1": 96, "symmetry": "A2", "allowed_in": "neither Raman nor infrared", "gruneisen_parameter": 1.3, "slope_cm-1_per_GPa": 3.2, "kinetic_energy_and_motion": "Ga 100%"}, {"frequency_cm-1": 99, "symmetry": "E", "allowed_in": "Raman and infrared", "gruneisen_parameter": 1.5, "slope_cm-1_per_GPa": 3.7, "kinetic_energy_and_motion": "Ga 63%, K 37%"}, {"frequency_cm-1": 104, "symmetry": "A1", "allowed_in": "Raman", "gruneisen_parameter": 1.3, "slope_cm-1_per_GPa": 3.5, "kinetic_energy_and_motion": "K 53%, Ga 47%"}, {"frequency_cm-1": 118, "symmetry": "A1", "allowed_in": "Raman", "gruneisen_parameter": 1.4, "slope_cm-1_per_GPa": 4.1, "kinetic_energy_and_motion": "Ga 57%, K 43%"}, {"frequency_cm-1": 122, "symmetry": "E", "allowed_in": "Raman and infrared", "gruneisen_parameter": 1.4, "slope_cm-1_per_GPa": 4.5, "kinetic_energy_and_motion": "K 82%, Ga 18%"}, {"frequency_cm-1": 131, "symmetry": "B2", "allowed_in": "Raman and infrared", "gruneisen_parameter": 1.8, "slope_cm-1_per_GPa": 6.0, "kinetic_energy_and_motion": "K 83%, Ga 17%"}, {"frequency_cm-1": 143, "symmetry": "B1", "allowed_in": "Raman", "gruneisen_parameter": 1.0, "slope_cm-1_per_GPa": 3.6, "kinetic_energy_and_motion": "Ga 100%"}, {"frequency_cm-1": 149, "symmetry": "E", "allowed_in": "Raman and infrared", "gruneisen_parameter": 1.5, "slope_cm-1_per_GPa": 5.6, "kinetic_energy_and_motion": "Ga 94%"}, {"frequency_cm-1": 161, "symmetry": "A1", "allowed_in": "Raman", "gruneisen_parameter": 1.4, "slope_cm-1_per_GPa": 5.6, "kinetic_energy_and_motion": "Ga 96%"}, {"frequency_cm-1": 162, "symmetry": "B2", "allowed_in": "Raman and infrared", "gruneisen_parameter": 1.4, "slope_cm-1_per_GPa": 5.8, "kinetic_energy_and_motion": "Ga 90%"}, {"frequency_cm-1": 179, "symmetry": "B2", "allowed_in": "Raman and infrared", "gruneisen_parameter": 1.34, "slope_cm-1_per_GPa": 6.1, "kinetic_energy_and_motion": "Ga 100%"}, {"frequency_cm-1": 181, "symmetry": "E", "allowed_in": "Raman and infrared", "gruneisen_parameter": 1.01, "slope_cm-1_per_GPa": 4.6, "kinetic_energy_and_motion": "Ga 99%"}, {"frequency_cm-1": 202, "symmetry": "B2", "allowed_in": "Raman and infrared", "gruneisen_parameter": 1.5, "slope_cm-1_per_GPa": 7.7, "kinetic_energy_and_motion": "Ga 98%"}, {"frequency_cm-1": 226, "symmetry": "E", "allowed_in": "Raman and infrared", "gruneisen_parameter": 1.62, "slope_cm-1_per_GPa": 9.3, "kinetic_energy_and_motion": "Ga 100%"}, {"frequency_cm-1": 238, "symmetry": "A1", "allowed_in": "Raman", "gruneisen_parameter": 1.48, "slope_cm-1_per_GPa": 9.0, "kinetic_energy_and_motion": "Ga 100%"}, {"frequency_cm-1": 266, "symmetry": "A1", "allowed_in": "Raman", "gruneisen_parameter": 1.38, "slope_cm-1_per_GPa": 9.4, "kinetic_energy_and_motion": "Ga 100%"}, {"frequency_cm-1": 284, "symmetry": "B2", "allowed_in": "Raman and infrared", "gruneisen_parameter": 1.56, "slope_cm-1_per_GPa": 11.2, "kinetic_energy_and_motion": "Ga 100%"}], "bulk_modulus_GPa": 39, "percent_change_of_axes_for_1_percent_of_volume": {"a": 0.35, "c": 0.3}}, "ground_state": {"method": "r²SCAN", "program": "dft", "energy_above_hull_meV_per_atom": 0, "magnetic_order": "none"}, "notes_on_the_results": {"notes": ["A separate calculation of its harmonic spectrum, by frozen waves, found no imaginary mode at its own wavevectors.", "The remaining notes are on the crystal's structure and ground state.", "In r²SCAN, a gap as narrow as this crystal's is often half the real one, or less."]}, "run_times": {"this_property": ["r²SCAN relaxation in a fixed cell, 5 runs (12 atoms, 147 k-points): from 12 s (3 steps) to 15 s (4 steps) on 16 vCPUs (AMD EPYC), summing to 68 s.", "r²SCAN DFPT Γ-point phonons with their ground state, 3 runs (12 atoms, 147 k-points): 84 s to 1.9 min each on 16 vCPUs (Intel Xeon), summing to 4.9 min.", "Together these used 96 vCPU-minutes."]}}